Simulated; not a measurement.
{"formula": "C7H11MnN5O7", "space_group": "P-1", "property": "magnetocrystalline anisotropy and orbital moments", "method": {"name": "r²SCAN with spin–orbit coupling, in the projected form, by second variation", "program": "dft", "known_error": "On insulators with first-row d³ or high-spin d⁵ ions in our tests, it missed the measured anisotropy by up to 0.35 meV per magnetic atom. On eight of those in the DFT code, second variation missed by up to 0.13 meV, which was half of that crystal's measured value, and gave the wrong sign for one with a tiny anisotropy. r²SCAN has no unique form for spins that can tilt. On 60 random magnets with small cells, in the DFT code but with older PAW data and coarser k-meshes, the spin–orbit part in its multicollinear form, which we trust less, differed from the projected form's by a median of 21%, and had the other sign for 6. In the projected form, second variation came within 10% of self-consistent runs for 56 of the 58 of those that had both."}, "notes": ["These values belong to the calculated collinear order, which may well not be the real one, and another order would have others.", "The anisotropy is for 0 K, and includes the dipolar energy.", "The remaining notes are on the crystal's structure and ground state.", "Without a U, the gap in r²SCAN+rVV10 of a compound with moments on an open d shell can be several times too narrow.", "r²SCAN+rVV10 can choose the wrong magnetic order, or give one to a crystal that really has none."], "caution": "The crystal's structure or ground state is in some doubt; see the notes after the results.", "values": {"anisotropy_constant_MJ_per_m3": 0.0091, "anisotropy_energy_meV_per_magnetic_atom": 0.017, "easy_axis": "[−0.16 −0.68 1]", "hard_axis": "[−0.46 1 0.69]", "direction_is_clear_of_the_known_error": false}, "structure": {"cell": {"a": 7.703, "b": 9.453, "c": 8.448, "alpha": 82.18, "beta": 86.58, "gamma": 72.57}, "sites": [["Mn", "2i", 0.2002, 0.1947, 0.0675], ["C", "2i", 0.0064, 0.4927, 0.9093], ["C", "2i", 0.0813, 0.9567, 0.9505], ["C", "2i", 0.1001, 0.7737, 0.465], ["C", "2i", 0.2543, 0.5411, 0.4493], ["C", "2i", 0.3071, 0.6355, 0.327], ["C", "2i", 0.3383, 0.3862, 0.4595], ["C", "2i", 0.5084, 0.4383, 0.2344], ["O", "2i", 0.0764, 0.3939, 0.1825], ["O", "2i", 0.0711, 0.8444, 0.8954], ["O", "2i", 0.0987, 0.3701, 0.8669], ["O", "2i", 0.2156, 0.0098, 0.9331], ["O", "2i", 0.2808, 0.0512, 0.2804], ["O", "2i", 0.3816, 0.9624, 0.642], ["O", "2i", 0.4604, 0.2037, -0.0166], ["N", "2i", 0.1207, 0.633, 0.5353], ["N", "2i", 0.2093, 0.7812, 0.3387], ["N", "2i", 0.2977, 0.2859, 0.5705], ["N", "2i", 0.4363, 0.5858, 0.2159], ["N", "2i", 0.4678, 0.3393, 0.3475], ["H", "2i", 0.0008, 0.8677, 0.51], ["H", "2i", 0.0469, 0.6072, 0.6349], ["H", "2i", 0.2136, 0.3187, 0.6644], ["H", "2i", 0.2596, 0.9516, 0.2941], ["H", "2i", 0.316, 0.9775, 0.7438], ["H", "2i", 0.3531, 0.1747, 0.5653], ["H", "2i", 0.4053, 0.0362, 0.3176], ["H", "2i", 0.4212, 0.8518, 0.642], ["H", "2i", 0.3862, 0.6087, 0.8512], ["H", "2i", 0.4258, 0.8707, 0.9829], ["H", "2i", 0.5065, 0.7147, 0.0894]], "relaxed_in": "r²SCAN+rVV10", "starting_structure": "a measured one from the Crystallography Open Database"}, "ground_state": {"method": "r²SCAN+rVV10", "program": "dft", "energy_above_hull_meV_per_atom": 108, "magnetic_order": "antiferromagnetic"}, "notes_on_the_results": {"notes": ["In the calculated order, spins are opposed in all of the Mn–Mn pairs at 5.15 Å and in all at 5.66 Å. The real crystal's pattern can be another.", "Spin–orbit coupling is added to the collinear state by second variation. In r²SCAN the spin moments within atomic spheres are Mn ±4.19 μB. Without spin–orbit coupling, and on a rough k-mesh, the gap is about 2.0 eV.", "The easiest direction comes out as [−0.16 −0.68 1]. Spins along [1 −0.12 0.23] cost 0.0165 meV per magnetic atom more, and along [−0.46 1 0.69], the hardest, 0.0371. The barrier between the first two is K = 0.0091 MJ/m³. K is less than semilocal functionals usually miss by in an insulator, so which direction is easier isn't settled.", "In meV per magnetic atom, the energy along [1 −0.12 0.23] less that along [−0.16 −0.68 1] is made of +0.0115 from spin–orbit coupling in second variation and +0.0050 from the dipolar fields between the atoms (without a sample's shape). Half the change in each element's spin–orbit energy is Mn +0.0137, C +0.0000, O −0.0019, N +0.0000, H +0.0000. That splits what two elements cause together equally between them, and would add up to the first part if second order were exact.", "Orbital moments projected on orthogonalised (Löwdin) atomic orbitals are all under 0.002 μB.", "The dipolar part is summed over the spin density of the run without spin–orbit coupling. It leaves out each atom's field on itself, taking an atom to be all the points that lie nearest to it. With touching spheres as the atoms, it would be +0.0013 meV per magnetic atom, in place of +0.0050.", "In its projected form, r²SCAN sees the spin density only along the direction that is being tested, so a tilt of the spins away from that direction has no exchange field.", "The finest k-mesh has 144 points, with a smearing of 0.05 eV. The directions are compared by their free energies at that smearing. The PAW data and the cutoff, of 594 eV, are the defaults of the DFT code.", "The remaining notes are on the crystal's structure and ground state.", "The crystal's relaxation moved far from the starting structure.", "Its volume ends 8% smaller and its cell's c ends 13% shorter than in the measured structure from which it began. The calculation leaves out thermal and zero-point expansion."]}, "run_times": {"this_property": ["r²SCAN single point (62 atoms, 18 k-points, spin-polarised): 97 s on 8 vCPUs (Intel Xeon).", "NumPy and SciPy, dipolar sum over the spin density: 1.9 min on 8 vCPUs (Intel Xeon).", "r²SCAN single point with force-theorem magnetic anisotropy, continued from the converged state, 2 runs (62 atoms, 18 k-points, spin-polarised): 3.8 min and 16 min (144-point k-mesh for the non-self-consistent bands) on 8 vCPUs (Intel Xeon).", "Together these used 3.0 vCPU-hours."]}}